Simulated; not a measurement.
{"fragment": "SiH3Br", "formula": "SiH3Br", "face": "tetragonal MoSi₂(110)", "about": "Part of a network of reactions for the thermal atomic layer deposition of MoSi2 on itself. The slab was cut from the crystal at rev-vdW-DF2's lattice (a = 3.215, c = 7.867 Å), and is 6.8 Å thick, with its lowest 50% of atoms held and Mo and Si outermost. In rev-vdW-DF2 its surface energy is 8% above that of the lowest face that was tried, (112), at chemical potentials midway between those of the film's equilibria with its two neighbouring solids. In rev-vdW-DF2's tests of this slab with Cl, CO and an adatom, a finer k-mesh than the energies' moved an energy of adsorption by up to 0.005 eV (0.2%), a wider cell (where the site was the same) by 0.007 eV (0.3%), and more held layers by 0.04 eV (2.1%), where the percentages are of those energies' mean size. The film is taken to be this form of the crystal, though it may grow in another, or be amorphous.", "method": "Plane-wave PAW DFT. rev-vdW-DF2 made the structures and vibrations, from starts that learned potentials proposed, and r²SCAN+rVV10, optB88-vdW and RPBE are single points on those structures. optB88-vdW is close kin to rev-vdW-DF2, so their agreement shows little, and RPBE has no dispersion, so it binds large fragments too weakly. A star marks what is adsorbed. Each fragment is alone in its cell on a clean face, where a film that grows is crowded and rough. Energies are electronic, with no zero-point energy unless they say so. The slab is Mo28Si56, with its lowest 42 atoms held, in a cell of 1.25 nm² by 22.5 Å, with a dipole correction. Its k-mesh is 2×2 shifted for structures and 3×3 for energies, which are extrapolated from a Gaussian smearing of 0.2 eV. Each energy had a search for lower electronic states. rev-vdW-DF2's also tested for a magnet, and the other methods have spin only where it found one. Free molecules and solids were relaxed in rev-vdW-DF2 too, in cells and meshes of their own, and each method has one cutoff for them and the slab. Atoms count as bonded within 1.22 times the sum of their covalent radii plus 0.1 Å, and hollows of different stacking aren't told apart. Wavenumbers are with the slab held still, so by the reduced mass the stretch of a bond to one of its atoms is too low, by up to about half where that atom is much the lighter.", "search": "The learned potential PET-MAD relaxed 40 starts, which were made by bringing the free molecule down onto the face, and as that could put its centre on the slab, 24 more that were docked. It then tried 16 changes to the lowest. Another learned potential relaxed 96 more starts. DFT relaxed 3 of the proposed structures.", "known_errors": ["Against 9 binding energies of H, O and small molecules on Ru, Rh and Ir, derived from measurements, the mean absolute error was 0.33 eV (29% of the mean size) in rev-vdW-DF2, 0.49 (43%) in r²SCAN+rVV10, 0.33 (29%) in optB88-vdW and 0.29 (25%) in RPBE. In rev-vdW-DF2, all of them were too strong. RPBE's error is mostly that of NH₃ and two alkanes, which it binds too weakly or not at all. In rev-vdW-DF2, 7 differences between them of over 0.2 eV (0.61 on average) were 25% off, and 100% had the right sign. So rev-vdW-DF2 missed our pass mark (0.2 eV and 25%, with differences under 50% off and 85% right in sign). Trends between faces are barely tested. No measured case had a halogen, a precursor or a large ligand, or was on Mo or a compound.", "A random 75 early fragments were searched again, about three times as hard and from another seed. In rev-vdW-DF2 that found a state over 0.1 eV lower (3% of a mean formation energy) in 6 of them, by at most 0.8 eV. The larger ones among them had had about 50 to 65 starts on PET-MAD, where later ones have 112."], "first_starts_that_became_something_else_on_PET-MAD": {"SiH2Br* + H*": 11, "SiH3* + Br*": 4}, "adsorption_energy_eV": {"reaction": "SiH3Br(g) → SiH3Br*", "rev-vdW-DF2": -1.79, "r²SCAN+rVV10": -1.8, "optB88-vdW": -1.7, "RPBE": -0.87, "range": "0.93 eV, 60% of their mean size (0.10 eV without RPBE)", "signs": "agree"}, "formation_energy_eV": {"reaction": "SiH4(g) + HBr(g) → SiH3Br* + H2(g)", "rev-vdW-DF2": -2.52, "r²SCAN+rVV10": -2.58, "optB88-vdW": -2.46, "RPBE": -1.55, "range": "1.03 eV, 45% of their mean size (0.12 eV without RPBE)", "signs": "agree"}, "desorption": {"about": "Whole, by detailed balance with an ideal gas, assuming that every collision sticks with no barrier, on 15 sites a nm². It may react sooner. The adsorbate's atoms vibrate harmonically on a rigid slab, with imaginary modes and those under 50 cm⁻¹ raised to that, which understates the entropy of what is loosely bound.", "°C": [200, 300, 400], "rev-vdW-DF2_zero_point_change_on_adsorbing_eV": -0.01, "free_energy_of_adsorption_at_10_Pa_eV": {"rev-vdW-DF2": [-0.57, -0.32, -0.07], "r²SCAN+rVV10": [-0.58, -0.33, -0.09], "optB88-vdW": [-0.48, -0.23, 0.01], "RPBE": [0.35, 0.6, 0.84]}, "log10_rate_constant_per_s": {"rev-vdW-DF2": [-2.2, 1.0, 3.3], "r²SCAN+rVV10": [-2.3, 0.9, 3.2], "optB88-vdW": [-1.3, 1.8, 3.9], "RPBE": [7.6, 9.1, 10.1], "range": [9.9, 8.2, 6.9], "range_without_RPBE": [1.0, 0.9, 0.7]}}, "in_rev-vdW-DF2": {"bonded": "Si to 1 Mo; H to 1 Mo; Br to 1 Mo", "bonds_to_the_slab_Å": {"Si1–Mo(s)": [2.52], "H3–Mo(s)": [1.81], "Br5–Mo(s)": [2.73]}, "own_bonds_Å": {"Si1–H2": 1.5, "Si1–H3": 1.77, "Si1–H4": 1.5, "Si1–Br5": 2.62}, "bader_charge_e": -0.51, "bader_charges_e": {"Si1": 1.75, "H2": -0.65, "H3": -0.45, "H4": -0.65, "Br5": -0.52}, "work_function_eV": {"clean": 4.45, "with_it": 4.71}, "d_band_centre_of_the_bonded_atoms_when_clean_eV": -0.11, "largest_move_of_a_slab_atom_Å": 0.13, "wavenumbers_cm-1": "45 80 98 130 189 286 419 452 692 710 908 978 1550 2106 2127", "poses_and_their_eV_above_it_on_the_structures_mesh": [["Si to 1 Mo; H to 1 Mo; Br to 1 Mo", 0.0], ["Si to 1 Mo and 1 Si; H to 1 Mo; H to 1 Si", 0.54]], "structure_Å": "Si1 0.00 0.00 2.33; H2 0.90 0.80 3.23; H3 1.24 -1.09 1.69; H4 -0.74 -0.98 3.20; Br5 -1.92 1.77 2.53; Mo(s) 0.70 -0.67 0.01; Mo(s) -2.65 2.23 -0.06"}, "run_times": ["a search for a fragment's poses with the learned potential PET-MAD (89 atoms): 282 s on 16 vCPUs (AMD EPYC).", "relaxations with a learned potential, and not DFT (89 atoms): 17 s on one shared H100.", "rev-vdW-DF2 relaxation of a slab, 4 runs (84 to 89 atoms): 23 to 122 s each on 16 vCPUs (AMD EPYC, Intel Xeon).", "rev-vdW-DF2 single point on a slab, with a search for lower electronic states, 3 runs (84 to 89 atoms): 35 to 532 s each on 16 vCPUs (AMD EPYC, Intel Xeon).", "r²SCAN+rVV10 single point on a slab, with a search for lower electronic states, 2 runs (84 to 89 atoms): 251 to 554 s each on 16 vCPUs (Intel Xeon).", "optB88-vdW single point on a slab, with a search for lower electronic states, 2 runs (84 to 89 atoms): 63 to 69 s each on 16 vCPUs (AMD EPYC, Intel Xeon).", "RPBE single point on a slab, with a search for lower electronic states, 2 runs (84 to 89 atoms): 38 to 101 s each on 16 vCPUs (AMD EPYC, Intel Xeon).", "rev-vdW-DF2 force constants of an adsorbate by finite differences in the DFT code (89 atoms): 362 s on 16 vCPUs (AMD EPYC)."]}